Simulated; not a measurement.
{"film": "amorphous In–Zn oxide (In:Zn = 1:2)", "defect": "a proton", "series": "Protons in whole cells of amorphous In–Ga–Zn oxides, from film to film", "method": "Plane-wave PAW DFT in our DFT code, at the one k-point (¼, ¼, ¼) and at the film's own fixed lattice. r²SCAN found the structures, with the middle of a smooth cutoff at 330 eV in the searches and then at 540 eV. HSE06, DD-PBE0 and HISS are single points at those structures, at 510 eV. DD-PBE0 has 1/ε∞ = 0.249 of exact exchange, by the film's calculated ε∞, and HISS is a double range-separated hybrid. An even number of electrons was relaxed without spin, and then tested for a lower magnetic state in r²SCAN, but not in the hybrids. \"HSE06, relaxed\" has each structure converged again in HSE06. The search alone was at the k-point (½, ½, ½). A site is named by the metals about its O in the perfect film. The proton was relaxed from three starts on every O, and from more on the lower ones, with no anneal of the film. The hydride was relaxed in holes throughout the cell, and again about the lowest. A minimum or a hop wasn't kept if its atoms that move over 0.5 Å are 20 or more, and form a chain across the cell, and so join their own images. A glass can relax for good when it's disturbed. So at low or limiting minima the defect was undone and the film relaxed, and any gain of over 0.05 eV was added back there, and at each minimum that is nearer to that film than to the first. That test can miss a gain, so a low site may still owe some of its depth to one. It can also find a gain that a form hadn't taken, which puts that form too high. At −1, H was also searched throughout the cell as a hydroxyl beside two electrons that metals trap, mostly by drawing two metals together as the O between them made way. That search was at (¼, ¼, ¼), and passed over any form whose undoing left the glass itself lower. Each such form has its own correction for images. It had no hops, so how fast it arises is unknown. Hops between those minima were then tried in rounds, the likeliest to carry the flow first, by nudged elastic bands or from guessed saddles, and each saddle was converged and relaxed down both sides. It gets the lesser of their gains, and lies no lower than either. A converged elastic band also joins its own ends, at its top, and a low one that failed to was run longer, with twice the images. A band can step over a narrow saddle or a gain, or pass through a minimum or a hop that spans the cell, and so may join its ends too low. The search paired only minima whose O lie within 3.5 Å in the perfect film, and tried at most two hops between two O. But the film can shift two O together, so a last stage also allowed pairs whose O lie further apart, and any hop that was guessed to be low. It tried those that were likely to lower the way across, in up to six rounds. The long-range barrier is the top of the lowest way that was found from a site to its own periodic image, over the cell's lowest site, without the zero-point energy. The diffusivity D is that of one defect in equilibrium on the whole periodic network, as the mean of three axes. The search aims at the lowest way in any direction, so D is often that of one channel, which repeats from cell to cell. Rates are from harmonic transition-state theory with quantum modes and no thermal expansion, times Skodje and Truhlar's tunnelling factor for a parabolic barrier. A prefactor is one saddle's rate divided by exp(−barrier/kT), so it includes the zero-point energy, which the barrier leaves out. Every method's rate has r²SCAN's prefactor, in which any other mode within 15 cm⁻¹ of zero counts as 15. The modes are the whole cell's, at the search's settings. A site's share of the time includes its vibrations' free energy, and a rate from the lowest site counts only for that site's share. Only the sites and saddles that matter most were converged at 540 eV, and have their own hybrids and modes. The rest keep the search's energies, moved as those moved on average, though a hybrid can reorder them by a few tenths of an eV. A linear fit of ours, of the hybrids' energies to interatomic distances, then picked any further minima of charge +1 that a hybrid might put under the lowest, and up to three of those were converged too. One was passed over if it lay in another relaxed film, or if its own or a neighbour's undoing showed a gain in r²SCAN, or by that fit one of over half its depth in a hybrid. No value is the fit's. It also picked saddles to converge, where their assumed heights made a hybrid's way across seem too low or too high. A step's free energy is never taken as lower than that of either end. Where unconverged minima more than halved D in that way, the weightiest were converged too. A missed hop would make D too low, and a missed deeper site too high. A real film also has rarer and deeper sites than one cell, and other defects that trap, so fewer defects should move more slowly there. A formation energy has the Fermi level at the same method's conduction edge, with the atoms at rest, counts O from ½O₂ and H from ½H₂, and has Kumagai and Oba's correction for a charge's images, as the mean over the cell's converged structures at that charge. The level is the Fermi level at which the lowest forms that were found at the two charges tie, wherever they lie in the cell. It's counted from that edge, so one in the gap is negative. D at the edge is for the Fermi level at the conduction edge, if the proton freely becomes the cell's lowest hydride or, where that was searched, its lowest hydroxyl beside two trapped electrons, which are assumed not to move. It counts H's own three modes in each. A hydride can in fact hop, which may raise it by several decades where the (+1/−1) level is in the gap, while a lower form at −1 would lower it. In, Ga and Zn count as bonded to O within 2.65, 2.35 and 2.5 Å, and to H within 2.45, 2.2 and 2.25. A bond to O is broken or made if it passes that by 0.15 Å on both sides.", "film's_making": "The film is modelled by 7 cubic, periodic and stoichiometric cells of 156 atoms, with no surface and no hydrogen of their own. A learned potential cooled each from a melt, at 10 K/ps from 1,900 to 700 K, at no pressure. 1 more of this film's cells was dropped for beginning to crystallise. r²SCAN relaxed the cells to zero pressure, though a cube keeps a shear stress of about 1 GPa, and aged them: it put a vacancy (neutral, and +2) or a proton at each O, or a hydride beside each metal atom, relaxed, undid that and relaxed again, and kept any form that was over 0.04 eV lower with no O–O or metal–metal bond. A wider search can still find lower ones. A sputtered or ALD film isn't made so, and its structure may differ.", "known_errors": "In six cells of different compositions, r²SCAN's search went on with more starts at every O and about 70% more hops, but within its limits on which minima it pairs. That moved the barrier by at most 0.04 eV (3%), and D at 300 °C by at most 0.4 of a decade. An anneal by a learned potential, of 32 ps at up to 900 K, then led to a deeper site in two, by 0.12 and 0.18 eV (9 and 15% of the barrier, and about a decade in D), or in all six, by up to 0.5, if changes that span the cell count. In 14 cells the lowest site and the two weightiest saddles were converged again in a cell eight times as large, in r²SCAN at the lower cutoff and with no new search. The heights of 27 saddles moved by 0.12 eV (root mean square; 9% of the mean barrier), and by up to 0.3, while 1 didn't converge. None of those cells was of lowered density. Some of a site's depth in a hybrid may be a gain of the film's that r²SCAN lacks. The remaining tests were of single hops in such films. At the full cutoff and with opposite finite differences, 12 hops' r²SCAN prefactors moved by 0.08 of a decade (root mean square; 20%), but the harmonic approximation itself wasn't tested. At the same structures, 31 r²SCAN barriers differed in VASP by 0.05 eV (root mean square; 6%). Against the RPA at the same structures, 36 barriers of defects with H were on average 12% lower in r²SCAN, and 7 to 8% in HSE06 and DD-PBE0, while HISS's scattered by 12%. For 24 of bare vacancies, the root mean square difference was 5% in HSE06 and DD-PBE0, 10% in r²SCAN and 14% in HISS.", "lab_check": "For H⁺ in crystalline In₂O₃, HSE06's diffusivity at 450 °C was 6 times the measured one, within our bar of 30 times, but its activation energy was 44% (0.21 eV) too high, which misses our bar of 25%. In amorphous InGaZnO₄, HSE06's diffusivity (a geometric mean of eight cells) was off from four measured ones by a factor of 12 (from the logarithms' root mean square), within the bar of 30, being about 12 times too low at 100 °C and 19 times too high at 400. Its activation energy was 54% (0.44 eV) over the slope through those four, which misses the bar of 25%, and the other methods' were 46 to 68% over. The search was widened after the first comparison, in which HSE06 had a factor of 14 and 61%. The four are from one study, by way of a later paper's figure, of films rich in H whose ratio we took to be 1:1:1, and don't lie on one line: deuterium's slope up to 200 °C is 0.89 eV, and H's from 300 °C is 1.29. In crystalline ZnO, where we set no bar as measured slopes disagree, HSE06's diffusivity at 300 °C was about 85 times two measured ones, which traps may lower. Models of films' anneals and transistors' drift that were built on like calculations have missed their tests against measurements.", "cell": {"name": "cell 3", "atoms": "In24 Zn48 O84", "side_Å": 12.44, "film's_density_g/cm³": 6.17, "defects_per_cm³": "5e+20"}, "search": "384 relaxations and 376 tried hops (16 of them in the last stage) gave 318 minima and 304 saddles that were kept. Of those, 1 sites and 18 tops were converged at 540 eV and kept, which in r²SCAN at 300 °C have 100% of the defect's time and 89% of the resistance. The main ones are given.", "lowest_sites": [{"site": "O 124 (InZn3)", "hydrogen": [{"nearest_O_Å": 0.999, "next_O_Å": 1.62, "between_those_O_Å": 2.61, "nearest_O's_metals": "Zn at 1.98 Å (4 O), Zn at 2.17 Å (5 O), In at 2.21 Å (6 O)", "Bader_charge_e": 0.61}], "film's_change": {"furthest_move": "Zn by 0.39 Å"}, "share_of_the_defect's_time_in_r²SCAN": {"100 °C": "100%", "400 °C": "100%"}}], "lowest_way_across_in_r²SCAN": {"steps": 12, "sites": "O 130 (In3Zn), O 105 (InZn3), O 148 (In2Zn2), O 145 (In2Zn2), O 153 (In2Zn2), O 131 (InZn3), O 130 (In3Zn)"}, "limiting_steps": [{"step": "the proton turns on its O", "top": "a saddle", "sites": ["In2Zn2"], "H_moves_Å": 2.04, "film's_change": {"furthest_move": "O by 0.81 Å", "move_over_0.5_Å": "2 O", "bonds_broken": "1 In–O"}, "hydrogen": [{"nearest_O_Å": 0.971, "next_O_Å": 2.17, "between_those_O_Å": 3.04, "nearest_O's_metals": "Zn at 2.00 Å (4 O), In at 2.19 Å (6 O), Zn at 2.48 Å (4 O)", "Bader_charge_e": 0.55}], "atoms_within_3.5_Å_of_the_moving_H_xyz": "H 0.00 0.00 0.00; O 0.00 -0.50 0.83; Zn -0.89 1.80 0.60; Zn 0.67 -2.03 -0.27; O -1.01 1.46 -1.26; O 1.23 -0.83 -1.72; Zn 0.48 0.87 -2.52; In 1.40 0.31 2.30; O -2.34 -1.37 -0.42; Zn 2.66 0.30 -1.07; O 2.57 1.16 0.63; O 0.07 2.03 2.24; In -2.08 -0.21 -2.30; In -2.11 -2.00 1.68", "imaginary_wavenumber_cm⁻¹": 109, "over_the_lowest_site_eV": {"r²SCAN": 1.09, "HSE06": 1.08, "DD-PBE0": 1.08, "HISS": 1.04, "HSE06, relaxed": 1.08}, "prefactor_from_r²SCAN's_lowest_site_THz": {"100 °C": 6.8, "200 °C": 7.8, "300 °C": 8.5, "400 °C": 9.2}, "share_of_the_network's_resistance_in_r²SCAN": {"100 °C": "30%", "400 °C": "16%"}}, {"step": "the proton moves to another O", "top": "a saddle", "sites": ["In2Zn2", "In2Zn2"], "H_moves_Å": 2.0, "film's_change": {"furthest_move": "O by 0.78 Å", "move_over_0.5_Å": "2 O", "bonds_broken": "1 In–O and 1 Zn–O", "bonds_made": "2 In–O"}, "hydrogen": [{"nearest_O_Å": 1.155, "next_O_Å": 1.28, "between_those_O_Å": 2.41, "nearest_O's_metals": "Zn at 1.92 Å (4 O), Zn at 1.96 Å (4 O), In at 2.52 Å (6 O)", "Bader_charge_e": 0.59}], "atoms_within_3.5_Å_of_the_moving_H_xyz": "H 0.00 0.00 0.00; O 0.94 -0.40 -0.54; O -0.89 0.28 0.88; In 0.01 -1.68 1.43; Zn 1.46 1.47 -0.77; Zn -2.20 -0.59 -0.44; Zn 0.29 1.44 2.10; O -1.46 -2.35 0.04; Zn 1.38 -1.42 -2.10; O 1.35 2.53 0.84; O 0.95 -0.33 2.86; O -2.33 -0.40 -2.36", "imaginary_wavenumber_cm⁻¹": 704, "over_the_lowest_site_eV": {"r²SCAN": 1.2, "HSE06": 1.17, "DD-PBE0": 1.18, "HISS": 1.2, "HSE06, relaxed": 1.16}, "prefactor_from_r²SCAN's_lowest_site_THz": {"100 °C": 280.0, "200 °C": 130.0, "300 °C": 85.0, "400 °C": 63.0}, "share_of_the_network's_resistance_in_r²SCAN": {"100 °C": "27%", "400 °C": "25%"}}, {"step": "the proton moves to another O", "top": "a saddle", "sites": ["InZn3", "In3Zn"], "H_moves_Å": 1.44, "film's_change": {"furthest_move": "In by 0.69 Å", "move_over_0.5_Å": "1 In and 1 Zn", "bonds_broken": "1 In–O and 1 Zn–O", "bonds_made": "2 Zn–O"}, "hydrogen": [{"nearest_O_Å": 1.206, "next_O_Å": 1.31, "between_those_O_Å": 2.5, "nearest_O's_metals": "Zn at 1.96 Å (4 O), Zn at 1.99 Å (5 O), In at 2.46 Å (6 O)", "Bader_charge_e": 0.6}], "atoms_within_3.5_Å_of_the_moving_H_xyz": "H 0.00 0.00 0.00; O -0.41 -1.13 0.07; O 0.35 1.25 0.15; Zn 0.50 -1.35 1.79; Zn -2.24 -0.53 0.57; O -2.18 0.30 -1.30; O 2.32 -0.90 0.97; Zn -1.08 -0.87 -2.35; In -0.31 1.56 2.30; O -2.12 1.43 1.25; In 2.49 1.26 0.62; In -1.59 2.30 -0.70; Zn 2.37 -2.05 -0.64; O -0.36 -0.32 3.28", "imaginary_wavenumber_cm⁻¹": 1109, "over_the_lowest_site_eV": {"r²SCAN": 1.29, "HSE06": 1.35, "DD-PBE0": 1.35, "HISS": 1.46, "HSE06, relaxed": 1.3}, "prefactor_from_r²SCAN's_lowest_site_THz": {"100 °C": 8800.0, "200 °C": 2900.0, "300 °C": 1500.0, "400 °C": 1000.0}, "share_of_the_network's_resistance_in_r²SCAN": {"100 °C": "17%", "400 °C": "10%"}, "sets_the_barrier_in": ["r²SCAN", "HSE06", "DD-PBE0", "HISS", "HSE06, relaxed"]}], "long-range_barrier_eV": {"r²SCAN": 1.29, "HSE06": 1.35, "DD-PBE0": 1.35, "HISS": 1.46, "HSE06, relaxed": 1.3}, "its_range_across_methods": {"eV": 0.16, "percent_of_their_mean": 12}, "that_barrier_plus_the_lowest_site's_formation_energy_eV": {"r²SCAN": -0.27, "HSE06": -0.06, "DD-PBE0": 0.24, "HISS": 0.36, "HSE06, relaxed": -0.08}, "level_(+1/−1)_between_the_lowest_forms,_with_H⁻_alone_at_−1,_from_the_conduction_edge_eV": {"r²SCAN": 1.24, "HSE06": 1.08, "DD-PBE0": 0.78, "HISS": 0.71, "HSE06, relaxed": 1.04}, "that_level_with_the_lower_of_H⁻_and_a_hydroxyl_beside_two_trapped_electrons_eV": {"r²SCAN": 0.9, "HSE06": 0.65, "DD-PBE0": 0.35, "HISS": 0.24, "HSE06, relaxed": 0.61}, "methods_agree_on_that_one's_sign": true, "note_on_it": "In r²SCAN it rests on a shallow trap, whose electrons the band may take in a larger cell.", "diffusivity": {"100 °C": {"log10_of_D_in_cm²/s": {"r²SCAN": -16.6, "HSE06": -16.7, "DD-PBE0": -16.8, "HISS": -18.0, "HSE06, relaxed": -16.4}, "range_in_decades": 1.6, "log10_of_D_at_the_edge": "the same", "proton's_over_deuteron's_in_r²SCAN": 2.9}, "200 °C": {"log10_of_D_in_cm²/s": {"r²SCAN": -13.5, "HSE06": -13.5, "DD-PBE0": -13.5, "HISS": -14.4, "HSE06, relaxed": -13.3}, "range_in_decades": 1.1, "log10_of_D_at_the_edge": "the same", "proton's_over_deuteron's_in_r²SCAN": 2.3}, "300 °C": {"log10_of_D_in_cm²/s": {"r²SCAN": -11.4, "HSE06": -11.4, "DD-PBE0": -11.4, "HISS": -12.0, "HSE06, relaxed": -11.2}, "range_in_decades": 0.7, "log10_of_D_at_the_edge": "the same", "proton's_over_deuteron's_in_r²SCAN": 2.0}, "400 °C": {"log10_of_D_in_cm²/s": {"r²SCAN": -9.9, "HSE06": -9.9, "DD-PBE0": -9.9, "HISS": -10.3, "HSE06, relaxed": -9.8}, "range_in_decades": 0.5, "log10_of_D_at_the_edge": "the same", "proton's_over_deuteron's_in_r²SCAN": 1.8}}, "Arrhenius_fit_of_D": {"activation_energy_eV": {"r²SCAN": 1.11, "HSE06": 1.14, "DD-PBE0": 1.14, "HISS": 1.29, "HSE06, relaxed": 1.1}, "log10_of_D0_in_cm²/s": {"r²SCAN": -1.7, "HSE06": -1.4, "DD-PBE0": -1.4, "HISS": -0.6, "HSE06, relaxed": -1.6}}, "notes": ["The defect was undone at 76 minima of charge +1, and the film gained under 0.05 eV at each."], "run_times": ["rough r²SCAN relaxations of a search, in our DFT code, 77 runs (156 atoms): 40 to 244 s each on 4 vCPUs (AMD EPYC, Intel Xeon).", "rough r²SCAN searches for saddles, from guesses or nudged elastic bands, with their descents, in our DFT code, 120 runs (157 atoms): 660 to 3,631 s each on 4 vCPUs (AMD EPYC, Intel Xeon).", "rough r²SCAN nudged elastic bands with twice the images, and their saddles and descents, in our DFT code (157 atoms): 665 s on 8 vCPUs (AMD EPYC).", "rough r²SCAN searches for saddles, from guesses or nudged elastic bands, with their descents, in our DFT code, 16 runs (157 atoms): 66 to 325 s each on 8 vCPUs (AMD EPYC, Intel Xeon).", "rough r²SCAN relaxations of a search, in our DFT code, 5 runs (156 atoms): 26 to 186 s each on 8 vCPUs (AMD EPYC, Intel Xeon).", "r²SCAN relaxation and single point, in our DFT code (157 atoms): 11 s on one H200.", "single points in HSE06, DD-PBE0, HISS, with the search for lower states, in our DFT code, 11 runs (157 atoms): 34 to 42 s each on one H200.", "HSE06 relaxation and single point, in our DFT code (157 atoms): 23 s on one H200.", "the whole cell's rough r²SCAN force constants, by finite differences, in our DFT code, 11 runs (157 atoms): 100 to 114 s each on one H200.", "r²SCAN saddle search and single point, in our DFT code, 10 runs (157 atoms): 12 to 20 s each on one H200.", "HSE06 saddle search and single point, in our DFT code, 10 runs (157 atoms): 20 to 33 s each on one H200.", "the molecule H₂ in each method, in our DFT code (2 atoms): 80 s on one H200.", "r²SCAN saddle search and single point, in our DFT code, 8 runs (157 atoms): 193 to 478 s each on 8 vCPUs (AMD EPYC, Intel Xeon).", "single points in HSE06, DD-PBE0, HISS, with the search for lower states, in our DFT code, 8 runs (157 atoms): 38 to 60 s each on one H100.", "HSE06 saddle search and single point, in our DFT code, 8 runs (157 atoms): 24 to 36 s each on one H100.", "the whole cell's rough r²SCAN force constants, by finite differences, in our DFT code, 8 runs (157 atoms): 111 to 143 s each on one H100."]}